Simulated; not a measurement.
{"formula": "K3La2InS6", "space_group": "C2/m", "property": "refractive index and optical absorption", "method": {"name": "r²SCAN+rVV10 by independent particles, moved to HSE06's gap, without excitons, local fields, phonons or spin–orbit coupling", "program": "dft", "known_error": "In our tests on 54 crystals with direct gaps over 1.2 eV, it missed the refractive index measured below the gap by 3% on average, while Abbe numbers were about a quarter too high, and absorption near the edge was often only half the measured."}, "notes": ["r²SCAN+rVV10 misplaces the f levels of La, so the transitions from or to them are unreliable.", "The onsets share the error of HSE06's gap. In our tests on 150 semiconductors to which it gave 1 to 4 eV, HSE06 missed the measured gap by 0.3 eV on average, and was up to about 1 eV too narrow in ionic ones.", "The remaining notes are on the crystal's structure and ground state.", "The gap in r²SCAN+rVV10 is typically 20 to 30% too narrow, by our tests."], "values": {"refractive_index_at_long_wavelengths": 2.21, "electronic_permittivity": 4.86, "refractive_index_at_589_nm": 2.33, "refractive_index_at_589_nm_by_polarisation": {"perpendicular to the ab plane": 2.21, "along b": 2.39, "along a": 2.39}, "birefringence_at_long_wavelengths": 0.129, "birefringence_at_589_nm": 0.182, "abbe_number": 11, "onset_of_direct_absorption_at_1_per_μm_eV": 3.09, "onset_above_band_gap_eV": 0.15, "onset_of_direct_absorption_at_10_per_μm_eV": 3.29, "direct_absorption_at_589_nm_per_μm": 0, "efficiency_of_an_ideal_solar_cell_0.5_μm_thick_by_direct_absorption_percent": 3.4}, "structure": {"cell": {"a": 7.163, "b": 12.418, "c": 7.691, "beta": 108.17}, "sites": [["K", "2a", 0, 0, 0], ["K", "4g", 0, 0.332, 0], ["La", "4h", 0, 0.1666, 0.5], ["In", "2d", 0, 0.5, 0.5], ["S", "4i", 0.2561, 0, 0.7078], ["S", "8j", 0.2266, 0.3429, 0.7086]], "relaxed_in": "r²SCAN+rVV10", "starting_structure": "a calculated one from the Alexandria database"}, "ground_state": {"method": "r²SCAN+rVV10", "program": "dft", "energy_above_hull_meV_per_atom": 48, "magnetic_order": "none"}, "notes_on_the_results": {"notes": ["Every transition is moved up by 0.55 eV, which makes the least direct gap 3.07 eV, as in HSE06. The band gap in HSE06 is 2.94 eV, and without phonons nothing is absorbed between the two.", "The transition across r²SCAN+rVV10's least direct gap, at Γ, is allowed: its Kane energy 2|p|²/m is 2.56 eV, as a mean over polarisations. That is summed over the 2 transitions within about 0.03 eV of the lowest.", "Some polarisation reaches 1 per μm at 3.07 eV, and at 3.27 eV all of them do, a spread of 0.20 eV. The first polarisation lies along a and the last perpendicular to the ab plane, 89° apart.", "Up to 10 eV, the mean ε₂, smoothed by 0.1 eV, has peaks of 3.7 at 3.5 eV, 4.2 at 4.6 eV, 7.1 at 5.3 eV and 7.8 at 7.3 eV.", "Sunlight (AM1.5G) offers 2.2 mA/cm² above the band gap of 2.94 eV, of which a film 500 nm thick on a mirror, with no reflection at its front, absorbs 1.4 by direct transitions. With only the radiative loss of a perfect absorber with that gap, a film's efficiency would be 3.4%."]}, "run_times": {"this_property": ["HSE06 single point with band energies (12 atoms, 30 k-points, bands at 6 k-points): 12 s on 16 vCPUs (AMD EPYC).", "r²SCAN+rVV10 single point with independent-particle optics (12 atoms, 60 k-points, 30-point k-mesh for the optics, 132 bands, k·p interpolation between the k-points): 2.0 min on 4 vCPUs (Intel Xeon).", "r²SCAN+rVV10 single point with independent-particle optics (12 atoms, 60 k-points, 1 k-point for the optics, 50 empty bands): 52 s on 4 vCPUs (Intel Xeon).", "Together these used 15 vCPU-minutes."]}}